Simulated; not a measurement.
{"material": "amorphous Si₀.₈Al₀.₂O₁.₉ on GaN", "family": "amorphous insulators on GaN and silicon carbide", "design": {"channel": "GaN", "host": "Si", "guest": "Al", "share": 0.2, "nitrogen": 0}, "what": "one periodic stack of amorphous Si₀.₈Al₀.₂O₁.₉ and GaN(0001), with two interfaces", "formula": "Al8Ga120H18N120O85Si32", "method": "Quenched from the melt with the learned potential PET-MAD, and partly relaxed in r²SCAN with the channel's inner planes held. The barriers use this stack's line-up, HSE06 edges for the channel, and dielectric-dependent PBE0 edges for the vibrating glass. The channel is two mirrored halves, whose backs are capped with hydrogen and face each other across a gap.", "check_against_measurements": {"summary": "Barriers for holes were compared with 18 photoemission values from three groups, mostly of simple oxides on GaN. A change of insulator within one group's values was 0.63 eV off, against 1.03 eV for predicting no change, but among the metal oxides alone it was hardly better than predicting no change. Barriers for electrons failed the same check (1.6 eV off, no better than no change), and oxynitrides, the interface's own dipole and the other properties are unchecked.", "properties": {"barrier for holes": {"bar": "missed, with an error in a change of 0.63 eV, where 0.5 was allowed and predicting no change gives 1.03", "least_change_taken_as_resolved": "0.65 eV"}}, "failed": {"barrier for electrons": "an error in a change of 1.63 eV, against a bar of 0.50 and 1.60 for predicting no change"}}, "known_limit": "Against 12 measured cases on GaN and SiC, ten of this method's conduction edges were within about 0.8 eV, as often high as low. MgO's was about 3 eV too low, and that of an oxide of Al and Ti 1.5 eV too high. So a change in the barrier for electrons between insulators was no better than predicting none.", "caveats": ["By our own rule, a cell is partly crystallised if its cations' strongest Bragg peak is over half a perfect crystal's. Glassy ones have 0.15 to 0.4 of it, and some lie between.", "The hybrid's gaps of these glasses can miss those of real films by about 2 eV either way. Silica's is 9.9 eV against a measured 8.9 (Afanas'ev and Stesmans, 2000), and MgO's barriers on GaN are 2.3 eV for holes and 0.1 for electrons, against a measured 1.2 and 2.8 (Supardan and colleagues, 2019)."], "against_photoemission": "This very pair wasn't compared. In the check's SiO₂ on GaN, the barrier for holes is within 0.1 eV of the median of 2 series of measurements (whose values span 1.2 eV). This design may miss by another amount.", "quench_ps": 13.8, "partly_crystallised": false, "strongest_bragg_peak_of_the_cations": 0.278, "barriers_ev": {"electrons": 3.926, "holes": 1.898}, "r2scan_gap_at_one_k_point_ev": 1.514, "largest_force_left_ev_angstrom": 0.12, "structure_from_learned_potential": {"lattice_angstrom": [[9.567, 5.524, 0.0], [-9.567, 5.524, 0.0], [0.0, 0.0, 46.764]], "sites_fractional": [["Ga", 0.0046, 0.5001, 0.6013], ["Ga", 0.1723, 0.8372, 0.5947], ["Ga", 0.0175, 0.0074, 0.6032], ["Ga", 0.1731, 0.3385, 0.598], ["Ga", 0.3519, 0.6702, 0.6032], ["Ga", 0.3404, 0.1774, 0.5982], ["Ga", 0.5041, 0.5005, 0.6003], ["Ga", 0.6697, 0.8371, 0.5954], ["Ga", 0.5065, 0.0128, 0.603], ["Ga", 0.6744, 0.3403, 0.5983], ["Ga", 0.8398, 0.6685, 0.6004], ["Ga", 0.8437, 0.1766, 0.6022], ["N", 0.1797, 0.6708, 0.5894], ["N", 0.3382, 0.0053, 0.5864], ["N", 0.1698, 0.1705, 0.5849], ["N", 0.344, 0.5074, 0.5855], ["N", 0.506, 0.8451, 0.5872], ["N", 0.5076, 0.3406, 0.5845], ["N", 0.6711, 0.6706, 0.5864], ["N", 0.8432, 0.0038, 0.5895], ["N", 0.6739, 0.171, 0.5871], ["N", 0.844, 0.507, 0.5852], ["N", 0.0042, 0.8358, 0.5866], ["N", 0.0061, 0.3376, 0.5852], ["Ga", 0.168, 0.6649, 0.5451], ["Ga", 0.3356, 0.0021, 0.5442], ["Ga", 0.1666, 0.1671, 0.5442], ["Ga", 0.3351, 0.5011, 0.5444], ["Ga", 0.4992, 0.8349, 0.5448], ["Ga", 0.501, 0.3348, 0.5438], ["Ga", 0.6667, 0.6656, 0.5443], ["Ga", 0.8366, 0.0026, 0.5453], ["Ga", 0.6678, 0.167, 0.5452], ["Ga", 0.835, 0.5008, 0.5443], ["Ga", 0.999, 0.8337, 0.5444], ["Ga", 0.0004, 0.3338, 0.5444], ["N", 0.0, 0.5, 0.5308], ["N", 0.1667, 0.8333, 0.5308], ["N", 0.0, 0.0, 0.5308], ["N", 0.1667, 0.3333, 0.5308], ["N", 0.3333, 0.6667, 0.5308], ["N", 0.3333, 0.1667, 0.5308], ["N", 0.5, 0.5, 0.5308], ["N", 0.6667, 0.8333, 0.5308], ["N", 0.5, 0.0, 0.5308], ["N", 0.6667, 0.3333, 0.5308], ["N", 0.8333, 0.6667, 0.5308], ["N", 0.8333, 0.1667, 0.5308], ["Ga", 0.0, 0.5, 0.4889], ["Ga", 0.1667, 0.8333, 0.4889], ["Ga", 0.0, 0.0, 0.4889], ["Ga", 0.1667, 0.3333, 0.4889], ["Ga", 0.3333, 0.6667, 0.4889], ["Ga", 0.3333, 0.1667, 0.4889], ["Ga", 0.5, 0.5, 0.4889], ["Ga", 0.6667, 0.8333, 0.4889], ["Ga", 0.5, 0.0, 0.4889], ["Ga", 0.6667, 0.3333, 0.4889], ["Ga", 0.8333, 0.6667, 0.4889], ["Ga", 0.8333, 0.1667, 0.4889], ["N", 0.1667, 0.6667, 0.4752], ["N", 0.3333, 1.0, 0.4752], ["N", 0.1667, 0.1667, 0.4752], ["N", 0.3333, 0.5, 0.4752], ["N", 0.5, 0.8333, 0.4752], ["N", 0.5, 0.3333, 0.4752], ["N", 0.6667, 0.6667, 0.4752], ["N", 0.8333, 1.0, 0.4752], ["N", 0.6667, 0.1667, 0.4752], ["N", 0.8333, 0.5, 0.4752], ["N", 0.0, 0.8333, 0.4752], ["N", 1.0, 0.3333, 0.4752], ["Ga", 0.1667, 0.6667, 0.4334], ["Ga", 0.3333, 1.0, 0.4334], ["Ga", 0.1667, 0.1667, 0.4334], ["Ga", 0.3333, 0.5, 0.4334], ["Ga", 0.5, 0.8333, 0.4334], ["Ga", 0.5, 0.3333, 0.4334], ["Ga", 0.6667, 0.6667, 0.4334], ["Ga", 0.8333, 1.0, 0.4334], ["Ga", 0.6667, 0.1667, 0.4334], ["Ga", 0.8333, 0.5, 0.4334], ["Ga", 0.0, 0.8333, 0.4334], ["Ga", 1.0, 0.3333, 0.4334], ["N", 0.0, 0.5, 0.4197], ["N", 0.1667, 0.8333, 0.4197], ["N", 0.0, 0.0, 0.4197], ["N", 0.1667, 0.3333, 0.4197], ["N", 0.3333, 0.6667, 0.4197], ["N", 0.3333, 0.1667, 0.4197], ["N", 0.5, 0.5, 0.4197], ["N", 0.6667, 0.8333, 0.4197], ["N", 0.5, 0.0, 0.4197], ["N", 0.6667, 0.3333, 0.4197], ["N", 0.8333, 0.6667, 0.4197], ["N", 0.8333, 0.1667, 0.4197], ["Ga", 0.0, 0.5, 0.3778], ["Ga", 0.1667, 0.8333, 0.3778], ["Ga", 0.0, 0.0, 0.3778], ["Ga", 0.1667, 0.3333, 0.3778], ["Ga", 0.3333, 0.6667, 0.3778], ["Ga", 0.3333, 0.1667, 0.3778], ["Ga", 0.5, 0.5, 0.3778], ["Ga", 0.6667, 0.8333, 0.3778], ["Ga", 0.5, 0.0, 0.3778], ["Ga", 0.6667, 0.3333, 0.3778], ["Ga", 0.8333, 0.6667, 0.3778], ["Ga", 0.8333, 0.1667, 0.3778], ["N", 0.1667, 0.6667, 0.3641], ["N", 0.3333, 1.0, 0.3641], ["N", 0.1667, 0.1667, 0.3641], ["N", 0.3333, 0.5, 0.3641], ["N", 0.5, 0.8333, 0.3641], ["N", 0.5, 0.3333, 0.3641], ["N", 0.6667, 0.6667, 0.3641], ["N", 0.8333, 1.0, 0.3641], ["N", 0.6667, 0.1667, 0.3641], ["N", 0.8333, 0.5, 0.3641], ["N", 0.0, 0.8333, 0.3641], ["N", 1.0, 0.3333, 0.3641], ["H", 0.3333, 1.0, 0.3423], ["H", 0.1667, 0.1667, 0.3423], ["H", 0.3333, 0.5, 0.3423], ["H", 0.5, 0.8333, 0.3423], ["H", 0.6667, 0.6667, 0.3423], ["H", 0.6667, 0.1667, 0.3423], ["H", 0.8333, 0.5, 0.3423], ["H", 0.0, 0.8333, 0.3423], ["H", 1.0, 0.3333, 0.3423], ["Ga", 0.9875, 0.4971, 0.9992], ["Ga", 0.1627, 0.8281, 1.0], ["Ga", 0.9955, 0.9976, 0.998], ["Ga", 0.1531, 0.3216, 0.0013], ["Ga", 0.3238, 0.6594, 0.9989], ["Ga", 0.3242, 0.1571, 0.0007], ["Ga", 0.4947, 0.4877, 0.0032], ["Ga", 0.6638, 0.8349, 0.0076], ["Ga", 0.4924, 0.9985, 0.0024], ["Ga", 0.6489, 0.3385, 0.9948], ["Ga", 0.8265, 0.6654, 0.9992], ["Ga", 0.8248, 0.1633, 0.9996], ["N", 0.1597, 0.66, 0.0133], ["N", 0.3262, 0.9925, 0.0154], ["N", 0.1592, 0.1579, 0.0142], ["N", 0.3263, 0.4927, 0.0124], ["N", 0.4925, 0.8293, 0.013], ["N", 0.4861, 0.3178, 0.016], ["N", 0.661, 0.6667, 0.0147], ["N", 0.8318, 0.0008, 0.0142], ["N", 0.659, 0.17, 0.0127], ["N", 0.8186, 0.4963, 0.0126], ["N", 0.9951, 0.8294, 0.0126], ["N", 0.989, 0.3315, 0.0137], ["Ga", 0.1651, 0.6658, 0.0551], ["Ga", 0.3322, 0.9996, 0.0562], ["Ga", 0.1664, 0.1651, 0.0556], ["Ga", 0.3322, 0.4988, 0.0552], ["Ga", 0.4974, 0.8329, 0.0563], ["Ga", 0.4994, 0.33, 0.0563], ["Ga", 0.6671, 0.6656, 0.0566], ["Ga", 0.836, 0.0025, 0.0562], ["Ga", 0.6661, 0.169, 0.0546], ["Ga", 0.8303, 0.4985, 0.0545], ["Ga", 0.9996, 0.833, 0.0547], ["Ga", 0.9981, 0.3337, 0.0554], ["N", 0.0, 0.5, 0.0692], ["N", 0.1667, 0.8333, 0.0692], ["N", 0.0, 0.0, 0.0692], ["N", 0.1667, 0.3333, 0.0692], ["N", 0.3333, 0.6667, 0.0692], ["N", 0.3333, 0.1667, 0.0692], ["N", 0.5, 0.5, 0.0692], ["N", 0.6667, 0.8333, 0.0692], ["N", 0.5, 0.0, 0.0692], ["N", 0.6667, 0.3333, 0.0692], ["N", 0.8333, 0.6667, 0.0692], ["N", 0.8333, 0.1667, 0.0692], ["Ga", 0.0, 0.5, 0.1111], ["Ga", 0.1667, 0.8333, 0.1111], ["Ga", 0.0, 0.0, 0.1111], ["Ga", 0.1667, 0.3333, 0.1111], ["Ga", 0.3333, 0.6667, 0.1111], ["Ga", 0.3333, 0.1667, 0.1111], ["Ga", 0.5, 0.5, 0.1111], ["Ga", 0.6667, 0.8333, 0.1111], ["Ga", 0.5, 0.0, 0.1111], ["Ga", 0.6667, 0.3333, 0.1111], ["Ga", 0.8333, 0.6667, 0.1111], ["Ga", 0.8333, 0.1667, 0.1111], ["N", 0.1667, 0.6667, 0.1248], ["N", 0.3333, 1.0, 0.1248], ["N", 0.1667, 0.1667, 0.1248], ["N", 0.3333, 0.5, 0.1248], ["N", 0.5, 0.8333, 0.1248], ["N", 0.5, 0.3333, 0.1248], ["N", 0.6667, 0.6667, 0.1248], ["N", 0.8333, 1.0, 0.1248], ["N", 0.6667, 0.1667, 0.1248], ["N", 0.8333, 0.5, 0.1248], ["N", 0.0, 0.8333, 0.1248], ["N", 1.0, 0.3333, 0.1248], ["Ga", 0.1667, 0.6667, 0.1666], ["Ga", 0.3333, 1.0, 0.1666], ["Ga", 0.1667, 0.1667, 0.1666], ["Ga", 0.3333, 0.5, 0.1666], ["Ga", 0.5, 0.8333, 0.1666], ["Ga", 0.5, 0.3333, 0.1666], ["Ga", 0.6667, 0.6667, 0.1666], ["Ga", 0.8333, 1.0, 0.1666], ["Ga", 0.6667, 0.1667, 0.1666], ["Ga", 0.8333, 0.5, 0.1666], ["Ga", 0.0, 0.8333, 0.1666], ["Ga", 1.0, 0.3333, 0.1666], ["N", 0.0, 0.5, 0.1803], ["N", 0.1667, 0.8333, 0.1803], ["N", 0.0, 0.0, 0.1803], ["N", 0.1667, 0.3333, 0.1803], ["N", 0.3333, 0.6667, 0.1803], ["N", 0.3333, 0.1667, 0.1803], ["N", 0.5, 0.5, 0.1803], ["N", 0.6667, 0.8333, 0.1803], ["N", 0.5, 0.0, 0.1803], ["N", 0.6667, 0.3333, 0.1803], ["N", 0.8333, 0.6667, 0.1803], ["N", 0.8333, 0.1667, 0.1803], ["Ga", 0.0, 0.5, 0.2222], ["Ga", 0.1667, 0.8333, 0.2222], ["Ga", 0.0, 0.0, 0.2222], ["Ga", 0.1667, 0.3333, 0.2222], ["Ga", 0.3333, 0.6667, 0.2222], ["Ga", 0.3333, 0.1667, 0.2222], ["Ga", 0.5, 0.5, 0.2222], ["Ga", 0.6667, 0.8333, 0.2222], ["Ga", 0.5, 0.0, 0.2222], ["Ga", 0.6667, 0.3333, 0.2222], ["Ga", 0.8333, 0.6667, 0.2222], ["Ga", 0.8333, 0.1667, 0.2222], ["N", 0.1667, 0.6667, 0.2358], ["N", 0.3333, 1.0, 0.2358], ["N", 0.1667, 0.1667, 0.2358], ["N", 0.3333, 0.5, 0.2358], ["N", 0.5, 0.8333, 0.2358], ["N", 0.5, 0.3333, 0.2358], ["N", 0.6667, 0.6667, 0.2358], ["N", 0.8333, 1.0, 0.2358], ["N", 0.6667, 0.1667, 0.2358], ["N", 0.8333, 0.5, 0.2358], ["N", 0.0, 0.8333, 0.2358], ["N", 1.0, 0.3333, 0.2358], ["H", 0.3333, 1.0, 0.2577], ["H", 0.1667, 0.1667, 0.2577], ["H", 0.3333, 0.5, 0.2577], ["H", 0.5, 0.8333, 0.2577], ["H", 0.6667, 0.6667, 0.2577], ["H", 0.6667, 0.1667, 0.2577], ["H", 0.8333, 0.5, 0.2577], ["H", 0.0, 0.8333, 0.2577], ["H", 1.0, 0.3333, 0.2577], ["O", 0.9518, 0.5131, 0.9621], ["Si", 0.1603, 0.2227, 0.8782], ["Si", 0.7017, 0.3467, 0.6957], ["O", 0.5272, 0.257, 0.8182], ["Al", 0.2663, 0.9186, 0.82], ["O", 0.5708, 0.8789, 0.8937], ["O", 0.2071, 0.9648, 0.7486], ["O", 0.5244, 0.2685, 0.8857], ["O", 0.6121, 0.7094, 0.6831], ["O", 0.4981, 0.0382, 0.6408], ["O", 0.5362, 0.6536, 0.9354], ["O", 0.7971, 0.2977, 0.778], ["O", 0.9593, 0.9674, 0.9599], ["Si", 0.8881, 0.1028, 0.8444], ["Al", 0.2791, 0.8606, 0.7483], ["O", 0.5822, 0.4651, 0.972], ["Si", 0.9421, 0.346, 0.6593], ["O", 0.0179, 0.8368, 0.9191], ["Si", 0.3647, 0.5502, 0.8731], ["Si", 0.0166, 0.6174, 0.7986], ["O", 0.2194, 0.6863, 0.7505], ["Si", 0.3215, 0.9966, 0.9481], ["O", 0.6383, 0.4784, 0.9149], ["O", 0.3008, 0.4171, 0.9408], ["O", 0.3506, 0.4952, 0.6802], ["O", 0.7427, 0.3783, 0.7292], ["O", 0.8993, 0.5575, 0.8241], ["Si", 0.3616, 0.5832, 0.9356], ["O", 0.2056, 0.1071, 0.8808], ["O", 0.7851, 0.7235, 0.8394], ["Al", 0.611, 0.585, 0.772], ["Al", 0.6159, 0.7569, 0.9022], ["Si", 0.5357, 0.9466, 0.7217], ["O", 0.0742, 0.6375, 0.9129], ["O", 0.7897, 0.8929, 0.7253], ["O", 0.7521, 0.0946, 0.9635], ["O", 0.4774, 0.0018, 0.9592], ["O", 0.3039, 0.3795, 0.8734], ["O", 0.7776, 0.0489, 0.7711], ["Si", 0.8492, 0.1939, 0.7898], ["Si", 0.5108, 0.3315, 0.7907], ["Si", 0.2268, 0.1131, 0.6568], ["O", 0.5234, 0.7948, 0.7253], ["O", 0.8568, 0.9663, 0.8262], ["O", 0.8384, 0.3993, 0.9115], ["Si", 0.206, 0.3583, 0.6688], ["Si", 0.7367, 0.8073, 0.8182], ["Al", 0.5602, 0.4473, 0.8805], ["O", 0.4563, 0.9649, 0.7484], ["O", 0.0682, 0.3588, 0.6798], ["O", 0.5551, 0.2064, 0.6886], ["O", 0.6686, 0.4457, 0.7762], ["O", 0.2122, 0.3765, 0.6348], ["O", 0.3304, 0.0031, 0.9134], ["O", 0.0949, 0.215, 0.9094], ["O", 0.8141, 0.0705, 0.8758], ["Si", 0.2626, 0.0989, 0.7694], ["Si", 0.0293, 0.7339, 0.8959], ["O", 0.5465, 0.525, 0.6418], ["O", 0.7798, 0.8163, 0.9153], ["Si", 0.7911, 0.4226, 0.7614], ["O", 0.8121, 0.6969, 0.9587], ["O", 0.2008, 0.2139, 0.6783], ["O", 0.0858, 0.0064, 0.6388], ["O", 0.8194, 0.6567, 0.639], ["Si", 0.6385, 0.75, 0.7176], ["O", 0.6127, 0.6179, 0.7361], ["Si", 0.0972, 0.2637, 0.7578], ["Si", 0.8162, 0.0446, 0.7369], ["Si", 0.6919, 0.5124, 0.651], ["Si", 0.2253, 0.5731, 0.7714], ["O", 0.4735, 0.4554, 0.7936], ["O", 0.725, 0.7456, 0.7871], ["O", 0.0749, 0.4188, 0.9289], ["O", 0.3306, 0.1346, 0.9618], ["O", 0.1959, 0.4331, 0.7536], ["O", 0.6661, 0.4658, 0.8524], ["Si", 0.4521, 0.0587, 0.6724], ["Si", 0.4202, 0.7308, 0.8189], ["O", 0.8288, 0.181, 0.8242], ["O", 0.6927, 0.4834, 0.6846], ["O", 0.3533, 0.0333, 0.8528], ["O", 0.6123, 0.1033, 0.8595], ["O", 0.0149, 0.2552, 0.7869], ["O", 0.447, 0.6925, 0.6377], ["Si", 0.2637, 0.0007, 0.882], ["O", 0.3244, 0.659, 0.9599], ["O", 0.3791, 0.85, 0.8191], ["O", 0.6717, 0.3747, 0.6355], ["O", 0.3525, 0.2142, 0.6355], ["O", 0.0731, 0.2421, 0.967], ["O", 0.8289, 0.3394, 0.6816], ["O", 0.1802, 0.1821, 0.7624], ["O", 0.3389, 0.6156, 0.8454], ["Si", 0.6588, 0.0404, 0.8843], ["O", 0.0, 0.4853, 0.6395], ["O", 0.1089, 0.5394, 0.7968], ["O", 0.254, 0.0499, 0.8021], ["O", 0.3274, 0.604, 0.9025], ["O", 0.8928, 0.643, 0.8774], ["O", 0.6492, 0.128, 0.9135], ["Al", 0.6602, 0.3238, 0.9142], ["O", 0.0543, 0.1951, 0.8524], ["Si", 0.1296, 0.3142, 0.9368], ["Si", 0.4825, 0.6103, 0.6621], ["Al", 0.5246, 0.1891, 0.8511], ["O", 0.8747, 0.2034, 0.6401], ["O", 0.1504, 0.84, 0.8743], ["Si", 0.8995, 0.8418, 0.938], ["O", 0.2029, 0.8545, 0.9619], ["O", 0.4273, 0.2203, 0.7655], ["O", 0.7003, 0.0673, 0.7197], ["O", 0.2899, 0.0267, 0.6734], ["O", 0.9291, 0.5721, 0.7681], ["O", 0.6442, 0.2699, 0.954], ["O", 0.9753, 0.176, 0.7335], ["Al", 0.6446, 0.5771, 0.9438], ["Si", 0.639, 0.12, 0.9483], ["O", 0.1145, 0.7793, 0.805], ["Si", 0.979, 0.4898, 0.9291], ["Si", 0.8154, 0.5991, 0.8465], ["O", 0.4519, 0.9389, 0.6927], ["O", 0.5334, 0.6, 0.8791], ["O", 0.5849, 0.7908, 0.8265], ["O", 0.3753, 0.6445, 0.7887]]}, "structure_after_r2scan": {"lattice_angstrom": [[9.567, 5.524, 0.0], [-9.567, 5.524, 0.0], [0.0, 0.0, 46.764]], "sites_fractional": [["Ga", 0.0043, 0.4996, 0.6013], ["Ga", 0.1724, 0.8379, 0.5955], ["Ga", 0.0174, 0.0072, 0.6029], ["Ga", 0.173, 0.3385, 0.5981], ["Ga", 0.3523, 0.6702, 0.6035], ["Ga", 0.3401, 0.1774, 0.5984], ["Ga", 0.5041, 0.5005, 0.6009], ["Ga", 0.669, 0.8364, 0.5962], ["Ga", 0.5056, 0.012, 0.6042], ["Ga", 0.6741, 0.3403, 0.5985], ["Ga", 0.8394, 0.6682, 0.6004], ["Ga", 0.8438, 0.1762, 0.6021], ["N", 0.1794, 0.671, 0.5895], ["N", 0.3387, 0.0056, 0.5868], ["N", 0.1702, 0.171, 0.5848], ["N", 0.3445, 0.5075, 0.5857], ["N", 0.5057, 0.8451, 0.5874], ["N", 0.5075, 0.3411, 0.5847], ["N", 0.6706, 0.6702, 0.5866], ["N", 0.8427, 0.0033, 0.5894], ["N", 0.6728, 0.1702, 0.5875], ["N", 0.8439, 0.5067, 0.5852], ["N", 0.0039, 0.8354, 0.5865], ["N", 0.0063, 0.3377, 0.5851], ["Ga", 0.1682, 0.6651, 0.5455], ["Ga", 0.3357, 0.0021, 0.5445], ["Ga", 0.1667, 0.1672, 0.5442], ["Ga", 0.3353, 0.5011, 0.5446], ["Ga", 0.4993, 0.8352, 0.5451], ["Ga", 0.501, 0.335, 0.544], ["Ga", 0.6665, 0.6656, 0.5445], ["Ga", 0.8364, 0.0023, 0.5455], ["Ga", 0.6674, 0.1668, 0.5456], ["Ga", 0.8349, 0.5007, 0.5445], ["Ga", 0.9991, 0.8335, 0.5445], ["Ga", 0.0005, 0.3338, 0.5445], ["N", 0.0, 0.5, 0.5308], ["N", 0.1667, 0.8333, 0.5308], ["N", 0.0, 0.0, 0.5308], ["N", 0.1667, 0.3333, 0.5308], ["N", 0.3333, 0.6667, 0.5308], ["N", 0.3333, 0.1667, 0.5308], ["N", 0.5, 0.5, 0.5308], ["N", 0.6667, 0.8333, 0.5308], ["N", 0.5, 0.0, 0.5308], ["N", 0.6667, 0.3333, 0.5308], ["N", 0.8333, 0.6667, 0.5308], ["N", 0.8333, 0.1667, 0.5308], ["Ga", 0.0, 0.5, 0.4889], ["Ga", 0.1667, 0.8333, 0.4889], ["Ga", 0.0, 0.0, 0.4889], ["Ga", 0.1667, 0.3333, 0.4889], ["Ga", 0.3333, 0.6667, 0.4889], ["Ga", 0.3333, 0.1667, 0.4889], ["Ga", 0.5, 0.5, 0.4889], ["Ga", 0.6667, 0.8333, 0.4889], ["Ga", 0.5, 0.0, 0.4889], ["Ga", 0.6667, 0.3333, 0.4889], ["Ga", 0.8333, 0.6667, 0.4889], ["Ga", 0.8333, 0.1667, 0.4889], ["N", 0.1667, 0.6667, 0.4752], ["N", 0.3333, 1.0, 0.4752], ["N", 0.1667, 0.1667, 0.4752], ["N", 0.3333, 0.5, 0.4752], ["N", 0.5, 0.8333, 0.4752], ["N", 0.5, 0.3333, 0.4752], ["N", 0.6667, 0.6667, 0.4752], ["N", 0.8333, 1.0, 0.4752], ["N", 0.6667, 0.1667, 0.4752], ["N", 0.8333, 0.5, 0.4752], ["N", 0.0, 0.8333, 0.4752], ["N", 1.0, 0.3333, 0.4752], ["Ga", 0.1667, 0.6667, 0.4334], ["Ga", 0.3333, 1.0, 0.4334], ["Ga", 0.1667, 0.1667, 0.4334], ["Ga", 0.3333, 0.5, 0.4334], ["Ga", 0.5, 0.8333, 0.4334], ["Ga", 0.5, 0.3333, 0.4334], ["Ga", 0.6667, 0.6667, 0.4334], ["Ga", 0.8333, 1.0, 0.4334], ["Ga", 0.6667, 0.1667, 0.4334], ["Ga", 0.8333, 0.5, 0.4334], ["Ga", 0.0, 0.8333, 0.4334], ["Ga", 1.0, 0.3333, 0.4334], ["N", 0.0, 0.5, 0.4197], ["N", 0.1667, 0.8333, 0.4197], ["N", 0.0, 0.0, 0.4197], ["N", 0.1667, 0.3333, 0.4197], ["N", 0.3333, 0.6667, 0.4197], ["N", 0.3333, 0.1667, 0.4197], ["N", 0.5, 0.5, 0.4197], ["N", 0.6667, 0.8333, 0.4197], ["N", 0.5, 0.0, 0.4197], ["N", 0.6667, 0.3333, 0.4197], ["N", 0.8333, 0.6667, 0.4197], ["N", 0.8333, 0.1667, 0.4197], ["Ga", 0.0, 0.5, 0.3778], ["Ga", 0.1667, 0.8333, 0.3778], ["Ga", 0.0, 0.0, 0.3778], ["Ga", 0.1667, 0.3333, 0.3778], ["Ga", 0.3333, 0.6667, 0.3778], ["Ga", 0.3333, 0.1667, 0.3778], ["Ga", 0.5, 0.5, 0.3778], ["Ga", 0.6667, 0.8333, 0.3778], ["Ga", 0.5, 0.0, 0.3778], ["Ga", 0.6667, 0.3333, 0.3778], ["Ga", 0.8333, 0.6667, 0.3778], ["Ga", 0.8333, 0.1667, 0.3778], ["N", 0.1667, 0.6667, 0.3641], ["N", 0.3333, 1.0, 0.3641], ["N", 0.1667, 0.1667, 0.3641], ["N", 0.3333, 0.5, 0.3641], ["N", 0.5, 0.8333, 0.3641], ["N", 0.5, 0.3333, 0.3641], ["N", 0.6667, 0.6667, 0.3641], ["N", 0.8333, 1.0, 0.3641], ["N", 0.6667, 0.1667, 0.3641], ["N", 0.8333, 0.5, 0.3641], ["N", 0.0, 0.8333, 0.3641], ["N", 1.0, 0.3333, 0.3641], ["H", 0.3333, 1.0, 0.3423], ["H", 0.1667, 0.1667, 0.3423], ["H", 0.3333, 0.5, 0.3423], ["H", 0.5, 0.8333, 0.3423], ["H", 0.6667, 0.6667, 0.3423], ["H", 0.6667, 0.1667, 0.3423], ["H", 0.8333, 0.5, 0.3423], ["H", 0.0, 0.8333, 0.3423], ["H", 1.0, 0.3333, 0.3423], ["Ga", 0.9905, 0.4954, 0.9991], ["Ga", 0.1657, 0.8293, 0.9995], ["Ga", 0.9971, 0.9974, 0.9977], ["Ga", 0.1545, 0.3215, 0.001], ["Ga", 0.3264, 0.6592, 0.9982], ["Ga", 0.3265, 0.158, 0.0004], ["Ga", 0.498, 0.488, 0.002], ["Ga", 0.6653, 0.8352, 0.0066], ["Ga", 0.4947, 0.9996, 0.0021], ["Ga", 0.6522, 0.3404, 0.994], ["Ga", 0.8301, 0.666, 0.9992], ["Ga", 0.8269, 0.1632, 0.9992], ["N", 0.1623, 0.6604, 0.0128], ["N", 0.3287, 0.9935, 0.0152], ["N", 0.161, 0.158, 0.014], ["N", 0.3289, 0.4924, 0.012], ["N", 0.494, 0.8297, 0.0128], ["N", 0.4888, 0.319, 0.0156], ["N", 0.6633, 0.6671, 0.0141], ["N", 0.8336, 0.0006, 0.014], ["N", 0.6611, 0.1706, 0.0124], ["N", 0.8226, 0.4968, 0.0123], ["N", 0.9981, 0.8302, 0.0127], ["N", 0.991, 0.3303, 0.014], ["Ga", 0.1654, 0.6658, 0.0548], ["Ga", 0.3324, 0.9997, 0.056], ["Ga", 0.1665, 0.1651, 0.0554], ["Ga", 0.3325, 0.4987, 0.0549], ["Ga", 0.4975, 0.8329, 0.056], ["Ga", 0.4996, 0.33, 0.056], ["Ga", 0.6672, 0.6657, 0.0563], ["Ga", 0.836, 0.0025, 0.056], ["Ga", 0.6664, 0.1692, 0.0544], ["Ga", 0.8307, 0.4984, 0.0543], ["Ga", 0.0002, 0.8332, 0.0547], ["Ga", 0.9983, 0.3334, 0.0554], ["N", 0.0, 0.5, 0.0692], ["N", 0.1667, 0.8333, 0.0692], ["N", 0.0, 0.0, 0.0692], ["N", 0.1667, 0.3333, 0.0692], ["N", 0.3333, 0.6667, 0.0692], ["N", 0.3333, 0.1667, 0.0692], ["N", 0.5, 0.5, 0.0692], ["N", 0.6667, 0.8333, 0.0692], ["N", 0.5, 0.0, 0.0692], ["N", 0.6667, 0.3333, 0.0692], ["N", 0.8333, 0.6667, 0.0692], ["N", 0.8333, 0.1667, 0.0692], ["Ga", 0.0, 0.5, 0.1111], ["Ga", 0.1667, 0.8333, 0.1111], ["Ga", 0.0, 0.0, 0.1111], ["Ga", 0.1667, 0.3333, 0.1111], ["Ga", 0.3333, 0.6667, 0.1111], ["Ga", 0.3333, 0.1667, 0.1111], ["Ga", 0.5, 0.5, 0.1111], ["Ga", 0.6667, 0.8333, 0.1111], ["Ga", 0.5, 0.0, 0.1111], ["Ga", 0.6667, 0.3333, 0.1111], ["Ga", 0.8333, 0.6667, 0.1111], ["Ga", 0.8333, 0.1667, 0.1111], ["N", 0.1667, 0.6667, 0.1248], ["N", 0.3333, 1.0, 0.1248], ["N", 0.1667, 0.1667, 0.1248], ["N", 0.3333, 0.5, 0.1248], ["N", 0.5, 0.8333, 0.1248], ["N", 0.5, 0.3333, 0.1248], ["N", 0.6667, 0.6667, 0.1248], ["N", 0.8333, 1.0, 0.1248], ["N", 0.6667, 0.1667, 0.1248], ["N", 0.8333, 0.5, 0.1248], ["N", 0.0, 0.8333, 0.1248], ["N", 1.0, 0.3333, 0.1248], ["Ga", 0.1667, 0.6667, 0.1666], ["Ga", 0.3333, 1.0, 0.1666], ["Ga", 0.1667, 0.1667, 0.1666], ["Ga", 0.3333, 0.5, 0.1666], ["Ga", 0.5, 0.8333, 0.1666], ["Ga", 0.5, 0.3333, 0.1666], ["Ga", 0.6667, 0.6667, 0.1666], ["Ga", 0.8333, 1.0, 0.1666], ["Ga", 0.6667, 0.1667, 0.1666], ["Ga", 0.8333, 0.5, 0.1666], ["Ga", 0.0, 0.8333, 0.1666], ["Ga", 1.0, 0.3333, 0.1666], ["N", 0.0, 0.5, 0.1803], ["N", 0.1667, 0.8333, 0.1803], ["N", 0.0, 0.0, 0.1803], ["N", 0.1667, 0.3333, 0.1803], ["N", 0.3333, 0.6667, 0.1803], ["N", 0.3333, 0.1667, 0.1803], ["N", 0.5, 0.5, 0.1803], ["N", 0.6667, 0.8333, 0.1803], ["N", 0.5, 0.0, 0.1803], ["N", 0.6667, 0.3333, 0.1803], ["N", 0.8333, 0.6667, 0.1803], ["N", 0.8333, 0.1667, 0.1803], ["Ga", 0.0, 0.5, 0.2222], ["Ga", 0.1667, 0.8333, 0.2222], ["Ga", 0.0, 0.0, 0.2222], ["Ga", 0.1667, 0.3333, 0.2222], ["Ga", 0.3333, 0.6667, 0.2222], ["Ga", 0.3333, 0.1667, 0.2222], ["Ga", 0.5, 0.5, 0.2222], ["Ga", 0.6667, 0.8333, 0.2222], ["Ga", 0.5, 0.0, 0.2222], ["Ga", 0.6667, 0.3333, 0.2222], ["Ga", 0.8333, 0.6667, 0.2222], ["Ga", 0.8333, 0.1667, 0.2222], ["N", 0.1667, 0.6667, 0.2358], ["N", 0.3333, 1.0, 0.2358], ["N", 0.1667, 0.1667, 0.2358], ["N", 0.3333, 0.5, 0.2358], ["N", 0.5, 0.8333, 0.2358], ["N", 0.5, 0.3333, 0.2358], ["N", 0.6667, 0.6667, 0.2358], ["N", 0.8333, 1.0, 0.2358], ["N", 0.6667, 0.1667, 0.2358], ["N", 0.8333, 0.5, 0.2358], ["N", 0.0, 0.8333, 0.2358], ["N", 1.0, 0.3333, 0.2358], ["H", 0.3333, 1.0, 0.2577], ["H", 0.1667, 0.1667, 0.2577], ["H", 0.3333, 0.5, 0.2577], ["H", 0.5, 0.8333, 0.2577], ["H", 0.6667, 0.6667, 0.2577], ["H", 0.6667, 0.1667, 0.2577], ["H", 0.8333, 0.5, 0.2577], ["H", 0.0, 0.8333, 0.2577], ["H", 1.0, 0.3333, 0.2577], ["O", 0.9561, 0.4898, 0.9614], ["Si", 0.1655, 0.2173, 0.8783], ["Si", 0.7003, 0.3435, 0.6958], ["O", 0.54, 0.2518, 0.8172], ["Al", 0.2889, 0.9261, 0.8172], ["O", 0.5796, 0.874, 0.8953], ["O", 0.2116, 0.9677, 0.7464], ["O", 0.5521, 0.2786, 0.8819], ["O", 0.6088, 0.7074, 0.6849], ["O", 0.4928, 0.0282, 0.6423], ["O", 0.5436, 0.647, 0.9355], ["O", 0.8096, 0.3055, 0.7785], ["O", 0.9624, 0.9632, 0.9597], ["Si", 0.8936, 0.1108, 0.845], ["Al", 0.2562, 0.8427, 0.755], ["O", 0.5895, 0.4647, 0.9714], ["Si", 0.9408, 0.3436, 0.6593], ["O", 0.0281, 0.8371, 0.9187], ["Si", 0.373, 0.5414, 0.8729], ["Si", 0.0358, 0.6288, 0.794], ["O", 0.2188, 0.6731, 0.748], ["Si", 0.3249, 0.9993, 0.9474], ["O", 0.6552, 0.4789, 0.9136], ["O", 0.3076, 0.4133, 0.9416], ["O", 0.3487, 0.4943, 0.6803], ["O", 0.7435, 0.3735, 0.7292], ["O", 0.946, 0.6197, 0.8223], ["Si", 0.37, 0.5789, 0.9354], ["O", 0.2044, 0.0965, 0.8779], ["O", 0.8096, 0.7532, 0.844], ["Al", 0.619, 0.5845, 0.774], ["Al", 0.6218, 0.7488, 0.9021], ["Si", 0.5185, 0.938, 0.7259], ["O", 0.0815, 0.6341, 0.9143], ["O", 0.7813, 0.8933, 0.7274], ["O", 0.7515, 0.0903, 0.9634], ["O", 0.4794, 0.0039, 0.9589], ["O", 0.3065, 0.3723, 0.8739], ["O", 0.7747, 0.0503, 0.7741], ["Si", 0.8557, 0.1989, 0.7914], ["Si", 0.5166, 0.3288, 0.7906], ["Si", 0.2265, 0.1124, 0.6569], ["O", 0.5134, 0.7884, 0.7269], ["O", 0.8589, 0.9785, 0.8251], ["O", 0.849, 0.3917, 0.9099], ["Si", 0.2045, 0.3578, 0.6689], ["Si", 0.7473, 0.8141, 0.8197], ["Al", 0.5947, 0.4585, 0.8775], ["O", 0.438, 0.9448, 0.7537], ["O", 0.0667, 0.3579, 0.68], ["O", 0.5524, 0.2065, 0.6885], ["O", 0.6747, 0.4452, 0.7761], ["O", 0.21, 0.3768, 0.6349], ["O", 0.338, 0.0099, 0.9126], ["O", 0.1076, 0.2023, 0.9107], ["O", 0.8205, 0.071, 0.8767], ["Si", 0.2665, 0.0985, 0.7676], ["Si", 0.0405, 0.731, 0.8964], ["O", 0.5477, 0.5257, 0.6427], ["O", 0.7841, 0.8016, 0.9156], ["Si", 0.7959, 0.4229, 0.7608], ["O", 0.8242, 0.6913, 0.9586], ["O", 0.1981, 0.2127, 0.6781], ["O", 0.0881, 0.0059, 0.6381], ["O", 0.8198, 0.6553, 0.6389], ["Si", 0.6321, 0.7489, 0.7196], ["O", 0.6118, 0.6197, 0.7385], ["Si", 0.0948, 0.2573, 0.7582], ["Si", 0.8053, 0.0431, 0.7395], ["Si", 0.6926, 0.5122, 0.6515], ["Si", 0.2298, 0.5678, 0.77], ["O", 0.4815, 0.4532, 0.7952], ["O", 0.7406, 0.7388, 0.7904], ["O", 0.0868, 0.4128, 0.9252], ["O", 0.3322, 0.1357, 0.9614], ["O", 0.1973, 0.4249, 0.7533], ["O", 0.692, 0.4874, 0.8473], ["Si", 0.4482, 0.0541, 0.674], ["Si", 0.4248, 0.7226, 0.8191], ["O", 0.8387, 0.1967, 0.8261], ["O", 0.6953, 0.483, 0.685], ["O", 0.3598, 0.032, 0.8515], ["O", 0.6096, 0.0839, 0.8589], ["O", 0.0196, 0.2511, 0.7883], ["O", 0.4507, 0.6921, 0.6378], ["Si", 0.2694, 0.9968, 0.8807], ["O", 0.3318, 0.6566, 0.9593], ["O", 0.3839, 0.8416, 0.8218], ["O", 0.6701, 0.3743, 0.6356], ["O", 0.352, 0.2152, 0.6356], ["O", 0.0735, 0.2436, 0.9667], ["O", 0.8247, 0.3331, 0.6812], ["O", 0.1791, 0.1769, 0.7616], ["O", 0.3461, 0.6045, 0.845], ["Si", 0.6626, 0.0332, 0.8846], ["O", 0.9966, 0.4819, 0.6394], ["O", 0.1112, 0.5354, 0.7955], ["O", 0.2618, 0.0508, 0.8009], ["O", 0.3406, 0.6012, 0.9022], ["O", 0.905, 0.64, 0.8776], ["O", 0.6508, 0.1246, 0.913], ["Al", 0.6721, 0.3218, 0.913], ["O", 0.0585, 0.1991, 0.8535], ["Si", 0.1377, 0.3091, 0.9364], ["Si", 0.483, 0.6105, 0.663], ["Al", 0.534, 0.1801, 0.8496], ["O", 0.8763, 0.2019, 0.6399], ["O", 0.1621, 0.8336, 0.8746], ["Si", 0.9079, 0.8368, 0.9379], ["O", 0.2069, 0.8569, 0.9614], ["O", 0.4315, 0.2231, 0.7648], ["O", 0.6836, 0.0624, 0.7242], ["O", 0.2881, 0.0264, 0.6736], ["O", 0.9335, 0.5752, 0.766], ["O", 0.6501, 0.2701, 0.9529], ["O", 0.9656, 0.1727, 0.7352], ["Al", 0.6566, 0.575, 0.9427], ["Si", 0.6413, 0.1187, 0.9478], ["O", 0.1618, 0.7922, 0.7916], ["Si", 0.9876, 0.48, 0.9281], ["Si", 0.8413, 0.6257, 0.8455], ["O", 0.445, 0.9397, 0.696], ["O", 0.5432, 0.5937, 0.8785], ["O", 0.5903, 0.7859, 0.8267], ["O", 0.3784, 0.6414, 0.7884]]}, "definitions": "The barrier for holes is the channel's valence edge less the insulator's, and that for electrons is the insulator's conduction edge less the channel's. By our own rule, the glass's valence edge passes over one filled level for every 20 anions, which in oxides usually puts it 0.2 to 0.7 eV under the highest, and with nitrogen can put it further. Its conduction edge passes over up to as many empty levels that are spread over fewer than ten atoms.", "run_times": ["r²SCAN and HSE06 on the channel's crystal (4 atoms): 11 s on 16 vCPUs (Intel Xeon).", "melt, quench and vibrations of the glass with PET-MAD, 6 runs (116 atoms): 2,184 to 2,346 s each on 4 vCPUs (AMD EPYC).", "r²SCAN relaxation of the glass in the DFT code, 6 runs (116 atoms): 107 to 225 s each on 16 vCPUs (AMD EPYC, Intel Xeon).", "levels of the glass in the DFT code, once with HSE06 and twice with dielectric-dependent PBE0, 6 runs (116 atoms): 189 to 423 s each on 16 vCPUs (AMD EPYC).", "melt and quench of the insulator on the channel with PET-MAD, 10 runs (293 atoms): 692 to 1,812 s each on 16 vCPUs (AMD EPYC, Intel Xeon).", "r²SCAN relaxation of the stack in the DFT code, 10 runs (383 atoms): 244 to 848 s each on 16 vCPUs (AMD EPYC, Intel Xeon)."]}